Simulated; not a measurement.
{"formula": "Au3ZnSb2", "space_group": "I4/mmm", "property": "optical response and colour of a metal", "method": {"name": "r²SCAN", "program": "dft", "known_error": "In our tests on 21 metals, its reflectance near 633 nm missed the measured one by 4 percentage points in the median, but by 19 to 28 in copper, TiN and AuAl₂, and in an earlier test by 38 in VN."}, "notes": ["The spectrum is that of independent particles, without local fields or spin–orbit coupling. The free electrons' damping isn't calculated, but taken as 0.1 eV. The transitions between bands are smeared by 0.1 eV, and their lifetimes, which would smooth peaks and dips, are left out.", "A reflectance is a flat surface's at normal incidence, and the colour is that of its mirror reflection in daylight. They and ε are means over polarisations. The film is free-standing and has that mean ε, and the sunlight is AM1.5G. The sphere is far smaller than the wavelength, and a value for a range is a mean over photon energy.", "r²SCAN puts the filled d bands of Au too high, so any transitions from them begin too low, in a true metal by some tenths of an eV.", "The lowest plasmon is taken as the first energy at which ε₁ rises through zero with an ε₂ under 2, or under 5 if that zero is sharp. The strongest peak of energy loss can lie far higher. Over 8 eV ε₁ often grazes zero, so the plasmon can be many eV wide, and another zero could have counted. Its energy hasn't been tested against measurement."], "structure": {"cell": {"a": 3.975, "c": 16.618}, "sites": [["Au", "2a", 0, 0, 0], ["Au", "4e", 0, 0, 0.3412], ["Zn", "2b", 0, 0, 0.5], ["Sb", "4e", 0, 0, 0.1623]], "relaxed_in": "r²SCAN", "starting_structure": "a calculated one from the Alexandria database"}, "values": {"unscreened_plasma_energy_of_free_electrons_eV": 8.12, "least_unscreened_plasma_energy_over_polarisations_eV": 7.98, "polarisation_of_plasmon_and_onset": "none, as they are those of the mean ε", "lowest_plasmon_eV": 10.27, "interband_onset_eV": null, "reflectance_percent": {"450 nm": 76, "550 nm": 77, "633 nm": 80, "650 nm": 81}, "permittivity_at_633_nm": {"ε1": -24, "ε2": 17}, "interband_ε2": {"0.5 eV": 95, "0.75 eV": 48, "1 eV": 34, "1.25 eV": 31, "1.5 eV": 31, "2 eV": 16, "3 eV": 8.2, "5 eV": 4.0}, "plasmonic_quality_−ε1/ε2_at_633_nm": 1.4, "colour_CIELAB": {"L*": 91, "a*": 1, "b*": 1, "C*": 1}, "sunlight_absorbed_by_an_opaque_piece_percent": 18, "daylight_through_a_10_nm_film_percent": 19, "width_of_hyperbolic_range_eV": 0.0, "absorption_of_a_small_sphere_in_water_um2_per_um3": {"400 to 700 nm": 9.8, "700 to 1350 nm": 2.0}, "mean_interband_ε2_from_800_to_2500_nm": 42}, "ground_state": {"method": "r²SCAN", "program": "dft", "energy_above_hull_meV_per_atom": 111, "magnetic_order": "none"}, "notes_on_the_results": {"notes": ["The free electrons' plasma energy is 8.12 eV (8.2 across c and 8.0 along c). With the transitions between bands, the lowest plasmon lies at 10.27 eV, where the mean ε₁ rises through zero and ε₂, with the free electrons' part, is 1.4.", "The mean ε₂ of the transitions between bands is already over 1 at 0.3 eV, the lowest energy that is looked at, so no onset is given. A clear window, in which it stays under 1 just above the plasmon, is looked for only where the plasmon lies under 5 eV.", "At 633 nm, depending on the polarisation, it reflects 83% across c and 75% along c, a contrast of 8 points.", "The absorption of a small sphere of it in water has no strong, clear peak between 0.5 and 5 eV, but rises to 133 μm² per μm³ by 5 eV. The sphere's plasmon needs ε₁ near −3.5 and a small ε₂."]}, "run_times": {"this_property": ["r²SCAN single point with independent-particle optics (6 atoms, 512 k-points, 90 bands, k·p interpolation between the k-points): 68 s on 4 vCPUs (Intel Xeon)."]}}